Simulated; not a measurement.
{"formula": "Sr6MgZn5", "space_group": "Cmmm", "property": "electric field gradients and quadrupole couplings", "method": {"name": "r²SCAN", "program": "dft", "known_error": "In our tests on 74 crystals, 83 quadrupole couplings of various elements lay typically 10% from the measured ones, and within 25% four times in five, though small ones can be far off."}, "notes": ["The gradients are for atoms at rest. Vzz is the tensor's principal value of largest size. A coupling is the size of eQVzz/h, for the isotope's tabulated quadrupole moment Q (Stone, IAEA, INDC(NDS)-0833, 2021). A site's number counts its element's sites in the structure's order."], "caution": "Some of these results are doubtful; see the notes after them.", "structure": {"cell": {"a": 5.544, "b": 16.673, "c": 7.902}, "sites": [["Sr", "4k", 0, 0, 0.2634], ["Sr", "8n", 0, 0.3288, 0.2543], ["Mg", "2b", 0.5, 0, 0], ["Zn", "2c", 0.5, 0, 0.5], ["Zn", "4i", 0, 0.1556, 0], ["Zn", "4j", 0, 0.1667, 0.5]], "relaxed_in": "r²SCAN", "starting_structure": "a calculated one from the Alexandria database"}, "values": {"sites": {"Sr1": {"Vzz_1e21_V_per_m2": null}, "Sr2": {"Vzz_1e21_V_per_m2": -0.62, "asymmetry": 0.95, "isotope": "87Sr", "quadrupole_coupling_size_MHz": 4.55, "highest_NQR_line_MHz": 0.7}, "Mg": {"Vzz_1e21_V_per_m2": 0.2, "asymmetry": 0.76, "isotope": "25Mg", "quadrupole_coupling_size_MHz": 0.962, "highest_NQR_line_MHz": 0.265}, "Zn1": {"Vzz_1e21_V_per_m2": 0.85, "asymmetry": 0.9, "Vzz_axis": "along a", "isotope": "67Zn", "quadrupole_coupling_size_MHz": 2.5, "highest_NQR_line_MHz": 0.671}, "Zn2": {"Vzz_1e21_V_per_m2": -0.51, "asymmetry": 0.21, "Vzz_axis": "along a", "isotope": "67Zn", "quadrupole_coupling_size_MHz": 1.49, "highest_NQR_line_MHz": 0.444}, "Zn3": {"Vzz_1e21_V_per_m2": 0.4, "asymmetry": 0.88, "Vzz_axis": "along c", "isotope": "67Zn", "quadrupole_coupling_size_MHz": 1.19, "highest_NQR_line_MHz": 0.321}}}, "ground_state": {"method": "r²SCAN", "program": "dft", "energy_above_hull_meV_per_atom": 49, "magnetic_order": "none"}, "notes_on_the_results": {"notes": ["In 10²¹ V/m², Vzz comes out as −0.37 (asymmetry 0.69) at Sr1. That isn't given as a value, since it changes much with the k-points.", "At Zn1, a coarser mesh of k-points changes the gradient by 12%.", "At Zn3, a coarser mesh of k-points changes the gradient by 25%.", "At Sr2 and Mg, a coarser mesh of k-points may change the gradient by up to a quarter, or by 0.04 × 10²¹ V/m² where it is small.", "Where the asymmetry is near 1, Vzz's sign and axis say little."]}, "run_times": {"this_property": ["r²SCAN single point with electric field gradients, 2 runs (12 atoms): 12 s (300 k-points) and 16 s (540 k-points) on 16 vCPUs (AMD EPYC)."]}}